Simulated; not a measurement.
{"formula": "Zr8C4N3", "space_group": "C2/m", "property": "Bader charges", "method": {"name": "r²SCAN, with Bader's analysis of the density", "program": "our DFT code", "known_error": "In our tests on over 100 crystals, our DFT code's and VASP's mean charges of an element differed by 0.01 e in the median, and by about 0.3 e at most, in perchlorates, where our DFT code's match a calculation with all the electrons."}, "notes": ["Sites are numbered by element in the order of the structure's list, and are given only where an element's atoms differ by 0.05 e or more.", "A Bader charge is not an oxidation state: in a salt it's usually smaller, and in an alloy it also counts how the atoms share the space.", "Our own script averages the atoms' charges, and gives any maximum of the density on a bond between two like atoms of a non-metal or metalloid to those atoms.", "Electrons between the atoms, as in an electride, count as an atom's unless the density has a maximum there."], "values": {"mean_charges_e": {"Zr": 1.8, "C": -2.15, "N": -1.93}, "charges_of_unlike_sites_e": {"Zr1": 1.71, "Zr2": 2.06, "Zr3": 1.69, "Zr4": 1.73, "C1": -2.1, "C2": -2.18, "C3": -2.16}, "mean_basin_volumes_Å3": {"Zr": 13.1, "C": 14.4, "N": 13.2}}, "structure": {"cell": {"a": 9.308, "b": 9.318, "c": 6.583, "beta": 134.91}, "sites": [["Zr", "4g", 0, 0.2438, 0], ["Zr", "4h", 0, 0.2519, 0.5], ["Zr", "4i", 0.2431, 0, 0.486], ["Zr", "4i", 0.244, 0, 0.9989], ["C", "2a", 0, 0, 0], ["C", "2d", 0, 0.5, 0.5], ["C", "4e", 0.25, 0.25, 0], ["N", "2c", 0, 0, 0.5], ["N", "4f", 0.25, 0.25, 0.5]], "relaxed_in": "r²SCAN", "starting_structure": "a calculated one from the Alexandria database"}, "ground_state": {"method": "r²SCAN", "program": "our DFT code", "energy_above_hull_meV_per_atom": 21, "magnetic_order": "none"}, "run_times": {"this_property": ["Our DFT code, r²SCAN single point with Bader charges (15 atoms, 432 k-points): 16 s on 16 vCPUs (AMD EPYC)."]}}